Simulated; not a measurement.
{"title": "A matched pair for the selective deposition of La₂O₃: LaCp₃, with no inhibitor, on TiN(100) and on HfO₂", "precursor": "LaCp₃ [tris(cyclopentadienyl)lanthanum]", "series": ["Selective deposition: each precursor, with no inhibitor, on two surfaces. The first is bare TiN(100), and the second is amorphous HfO₂ with 6.7 OH per nm²"], "method": "Plane-wave PAW DFT, on periodic slabs. Learned potentials quenched any glass and proposed the poses and paths, and r²SCAN+rVV10 refined the lowest, so it gives the structures, bond lengths and charges. The other functionals' energies are single points on those structures, with hybrids only where the slab has a gap. A lower pose or path may exist, and only a few sorts of first reaction were searched.", "known_errors": "Such calculations failed our test of whether they predict a measured selectivity. A kinetic rule, which we fixed beforehand, turned their energies into a call of growth on one surface, on the other, or with no selectivity. It was right for 22 of 50 published cases (44%), where always saying “no selectivity” is right for 25. Of the 25 selective cases it got 6 and had 3 backwards, and it called 9 of the other 25 selective. Where all the functionals agreed it was right for 19 of 38. On 24 further cases it got 11, as does that same guess. This tests the slabs, the energies and that rule together, and says nothing of any one energy's accuracy. The simpler comparisons of rates that are given here weren't tested themselves, and neither they nor the methods' agreement should be read as a forecast of whether or where a film grows. Each surface is one small, ideal patch, which is taken to stay as it is. A rate is that of the most reactive site that was found, however scarce, so a face with few such sites can seem as reactive as one with many. Steps, grain boundaries, dirt, later reactions, the precursor's decomposition in the gas and the growth of nuclei are left out, so a ratio of first steps' rates isn't a film's selectivity. This method's transition states missed our check against measurements: r²SCAN+rVV10 put 18 of 19, mostly of small molecules on silicon and metals, lower against the gas than experiments do, and was off by 0.38 eV on average (76% of their mean size, or 3.7 decades in a rate at 250 °C), and rev-vdW-DF2 by 0.30 eV (59%). A second check judged r²SCAN+rVV10's mean errors by pass marks that we fixed beforehand. Its measurements are mostly of small molecules, and its desorptions mostly of weakly bound ones, near 200 K. The 55 free-energy barriers to desorption from metals were 22% off, mostly too high, which passes, but is no better than guessing one value for all (rev-vdW-DF2 was 30% off, mostly too low, and misses). Without Au and Ag r²SCAN+rVV10's error is 32%, which would miss. The 31 on bare oxides and graphite were 18% off, which passes (rev-vdW-DF2 was 29% off, and misses). The 20 prefactors of desorption were 1.5 decades off, mostly too high, which only just passes, but is no better than guessing one value for all. The 16 free-energy barriers to a first reaction on metals were 26% off, mostly too low, which misses (rev-vdW-DF2 was 26% off, mostly too low, and misses). The 14 free-energy barriers to a layer's decomposition on metals were 51% off, mostly too high, which misses, and is no better than guessing one value for all (rev-vdW-DF2 was 50% off, and misses). The worst was four times too high, in a perfect layer that left its fragments no free site, and 3 more layers gave no value. The 10 chances that a precursor reacts at a collision were 4.2 decades off, too high in 8, which misses, and is no better than guessing one value for all (rev-vdW-DF2 was 4.0 decades off, too high in 8, and misses). About half of those references are our estimates from the dose that saturates a face, whereas the calculation is for its best site. The 12 chances that H₂ or CH₄ reacts at a collision with a metal were 1.6 decades off, too high in 12, which passes (rev-vdW-DF2 was 1.0 decades off, too high in 10, and passes). The 43 full layers' densities were 27% off, which misses. On metals the outcome was right for 42 of 43 molecules that react on heating, and 18 of 27 that leave whole, which misses. Another 5 of its slowest cases hadn't ended. No rate was checked for a precursor of Mo, Ru or Hf, on a native oxide, or for any precursor on a layer. ", "definitions": "Energies are electronic ones, in eV, with no zero-point term. A binding energy, a top and a reaction energy count from the surface and the molecule apart, and are negative where they lie lower. A reaction's top is its highest saddle, or what stands in for one, and its products may lie higher still. Its barrier is that top above the whole molecule's bound state, as it's given. No barrier was searched between that state and the gas or a path's start, so the desorption barrier is taken as the binding's size. A reaction's values are those of the site where its path was followed, and its product may lie lower at another. A table of the fastest reaction's rates takes each method's own fastest at each temperature. A star marks what is bound to the surface, and ·H a molecule or ligand that has taken up a hydrogen.", "rates": {"about": "Rates are by transition-state theory, from each named method's energies on r²SCAN+rVV10's structures, with a value for each temperature. The spread is the range of the methods' logarithms. rev-vdW-DF2 and optB88-vdW are close kin, so their agreement shows little. Gases are ideal, with their translation, rigid rotation, symmetry number and spin. Calculated vibrations are r²SCAN+rVV10's harmonic ones, of the whole molecule and of the surface's light atoms that it engages. A small imaginary one counts as real, and any under 50 cm⁻¹ is raised to that. Estimated vibrations come from a rule of ours, which turns a gas's rigid motions into soft vibrations and is fitted to calculated ones, so their prefactors are only typical ones. On 919 calculated states, most of them outside that fit, it misses the free energy's thermal part by 12% on average (about 13-fold in a rate at 280 °C), and by far more with bulky ligands, so it's shifted to match a like calculated state where there is one. Every site is taken to cover 0.2 nm², to match the calculated one, to ignore its neighbours and to trap each molecule that strikes it while it's empty. Desorption follows from that by detailed balance. “At once” marks a constant over kT/h, about 10¹³ s⁻¹, where this theory fails and no spread is given. A reaction's rate is how fast an unreacted site is converted for good, if that were its only reaction. A product can fall back until its by-product leaves, or until a further step uses it up, which is assumed to take a second. Only the time that a site spends unreacted is counted, so a rate can exceed that step's. An H atom that splits off an arriving molecule on a metal is assumed not to return. The rate includes the wait for a molecule, so it can't exceed the collisions, and methods that all reach that limit may still differ on the barrier. Tunnelling, other conformers and a weakly bound molecule's free gliding are left out, so the spread isn't the whole error. These are single steps on an ideal face, and not rates of growth.", "celsius": [150, 250, 350], "pressures_Pa": {"precursor": 10}}, "surfaces": {"TiN(100)": {"is": "bare TiN(100)", "work_function_eV": {"r²SCAN+rVV10": 2.79}}, "HfO₂": {"is": "amorphous HfO₂ with 6.7 OH per nm²", "note": "This is one patch of 1.2 nm² of one glass, whose sites differ from each other and from other patches'.", "slab's_band_edges_from_the_vacuum_eV": {"r²SCAN+rVV10": {"highest_filled": -5.69, "lowest_empty": -1.4}, "HSE06-D3(BJ)": {"highest_filled": -6.39, "lowest_empty": -1.07}}}}, "precursor_on_the_clean_surfaces": {"TiN(100)": {"cell": "1.16 nm², 104 atoms before the gas, 3×3 k-points and 510 eV", "whole_molecule": {"held_by": "1 bond between its La and the face's N", "shortest_distances_Å": {"its La to the face's N": 3.14}, "bader_charge_of_the_bound_molecule_e": -0.13, "binding_energy_eV": {"r²SCAN+rVV10": -1.31, "rev-vdW-DF2": -1.02, "optB88-vdW": -1.3, "spread": "0.29 eV (22%)"}, "vibrations": "calculated", "desorption": {"log10_prefactor_per_second_at_250_C": 18.5, "log10_rate_constant_per_second": {"r²SCAN+rVV10": [4.1, 6.9, 8.7], "rev-vdW-DF2": [7.6, 9.7, 11.1], "optB88-vdW": [4.2, 7.0, 8.8], "spread": [3.5, 2.8, 2.4]}}}, "fastest_reaction_by_r²SCAN+rVV10_at_250_C": {"equation": "LaCp₃ → C₁₅H₁₄La* + H*, by C–H scission, on the face's metal atoms", "doubts": ["Some of these results are doubtful; see the notes after them."], "sort": "scission of one of its C–H bonds on the face's metal atoms", "lengths_at_its_top_Å": {"C–H, parting": 1.46}, "bader_charge_of_the_gas's_atoms_at_its_end_e": -1.18, "barrier_eV": {"r²SCAN+rVV10": 1.18, "rev-vdW-DF2": 1.22, "optB88-vdW": 1.21, "spread": "0.04 eV (3%)"}, "top_eV": {"r²SCAN+rVV10": -0.13, "rev-vdW-DF2": 0.2, "optB88-vdW": -0.09, "spread": "0.33 eV (254%)"}, "reaction_energy_eV": {"r²SCAN+rVV10": -1.32, "rev-vdW-DF2": -0.83, "optB88-vdW": -1.23, "spread": "0.49 eV (37%)"}, "vibrations": "calculated", "log10_prefactor_per_second_at_250_C": 13.6, "notes_on_the_results": {"doubts": ["By r²SCAN+rVV10 at 250 °C its H could return within a second, so its rate holds only if that H is carried off."]}}, "log10_rate_of_the_fastest_reaction_per_site_per_second": {"r²SCAN+rVV10": [1.3, 0.9], "rev-vdW-DF2": [-2.1, -1.9, -1.8], "optB88-vdW": [1.1, 0.9, 0.6]}, "other_reactions": [{"equation": "LaCp₃ → La(C₅H₅)₂* + C₅H₅*", "doubts": ["Some of these results are doubtful; see the notes after them."], "r²SCAN+rVV10": {"top_eV": -0.77, "reaction_energy_eV": -1.05}, "notes_on_the_results": {"doubts": ["At 250 °C its product mostly falls back.", "On its path the molecule comes near its periodic image, so the values include that contact."]}}, {"equation": "LaCp₃ → C₁₅H₁₄La* + H*, by C–H scission, with the H going to the face's N", "r²SCAN+rVV10": {"top_eV": -0.5, "reaction_energy_eV": -0.58}, "notes_on_the_results": {"doubts": ["At 250 °C its product mostly falls back."]}}]}, "HfO₂": {"cell": "1.19 nm², 105 atoms before the gas, 1×1 k-points and 540 eV", "whole_molecule": {"held_by": "1 bond between its La and the face's O", "shortest_distances_Å": {"its La to the face's O": 2.62}, "its_most_stretched_bond": "La–C, by 4%", "bader_charge_of_the_bound_molecule_e": -0.03, "binding_energy_eV": {"r²SCAN+rVV10": -1.62, "rev-vdW-DF2": -1.31, "optB88-vdW": -1.67, "HSE06-D3(BJ)": -1.85, "ωB97M-V": -1.75, "spread": "0.54 eV (33%)"}, "vibrations": "calculated", "desorption": {"log10_prefactor_per_second_at_250_C": 18.6, "log10_rate_constant_per_second": {"r²SCAN+rVV10": [0.6, 4.0, 6.4], "rev-vdW-DF2": [4.3, 7.0, 8.9], "optB88-vdW": [0.0, 3.6, 6.0], "HSE06-D3(BJ)": [-2.1, 1.9, 4.6], "ωB97M-V": [-0.9, 2.8, 5.4], "spread": [6.4, 5.1, 4.3]}}}, "fastest_reaction_by_r²SCAN+rVV10_at_250_C": {"equation": "O–H* + LaCp₃ → O–La(C₅H₅)₂* + CpH", "sort": "exchange of its C₅H₅ with the face's O–H", "lengths_at_its_top_Å": {"O–H, parting": 1.28, "H–C, forming": 1.39, "La–O, forming": 2.71}, "barrier_eV": {"r²SCAN+rVV10": 0.49, "rev-vdW-DF2": 0.44, "optB88-vdW": 0.36, "HSE06-D3(BJ)": 0.51, "ωB97M-V": 0.62, "spread": "0.26 eV (53%)"}, "top_eV": {"r²SCAN+rVV10": -1.13, "rev-vdW-DF2": -0.87, "optB88-vdW": -1.31, "HSE06-D3(BJ)": -1.34, "ωB97M-V": -1.13, "spread": "0.47 eV (42%)"}, "reaction_energy_with_the_by_product_in_the_gas_eV": {"r²SCAN+rVV10": -1.22, "rev-vdW-DF2": -1.11, "optB88-vdW": -1.42, "HSE06-D3(BJ)": -1.51, "ωB97M-V": -1.38, "spread": "0.40 eV (33%)"}, "desorption_barrier_of_the_by_product_eV": {"r²SCAN+rVV10": 0.53, "rev-vdW-DF2": 0.43, "optB88-vdW": 0.57, "HSE06-D3(BJ)": 0.53, "ωB97M-V": 0.56, "spread": "0.14 eV (26%)"}, "vibrations": "calculated", "log10_prefactor_per_second_at_250_C": 12.6}, "log10_rate_of_the_fastest_reaction_per_site_per_second": {"r²SCAN+rVV10": [4.1, 4.1, 4.1], "rev-vdW-DF2": [4.1, 4.1, 4.0], "optB88-vdW": [4.1, 4.1, 4.1], "HSE06-D3(BJ)": [4.1, 4.1, 4.1], "ωB97M-V": [4.1, 4.1, 4.1], "spread": [0.0, 0.0, 0.1]}, "other_reactions": [{"equation": "LaCp₃ → La(C₅H₅)₂* + C₅H₅*", "doubts": ["Some of these results are doubtful; see the notes after them."], "r²SCAN+rVV10": {"top_eV": -0.9, "reaction_energy_eV": -1.4}, "notes_on_the_results": {"doubts": ["At 250 °C its product mostly falls back.", "Its reaction energy is that of a lower form of the product, to which no way was calculated."]}}]}}, "comparison": {"about": "These are calculated steps on ideal slabs, and no forecast of whether or where a film grows, even where the methods agree. A rule that we built on such steps called 22 of 50 published cases of selective deposition rightly (44%), where always saying “no selectivity” gets 25. What follows comes from the same states as the rates above. The precursor's uptake is how often an empty site gains it for at least a second. Where the bound molecule stays that long, every collision is assumed to count, less any that a calculated saddle before that state turns back. Otherwise it's the collisions times the chance of its likeliest reaction that leaves its central atom there. It has a range where a product can fall back or carry that atom off, or where the whole molecule, if it ignored its neighbours, would fill most sites but leaves within a second, as the further step that uses that state up takes a second or no time. Where r²SCAN+rVV10 has a by-product leave within that second, its calculated exit is the further step, and gives no range.", "log10_of_the_precursor's_uptake_on_TiN(100)_over_that_on_HfO₂": {"r²SCAN+rVV10": ["-2.3 to 0.0", "-2.8 to 0.0", "-3.1 to 0.0"], "rev-vdW-DF2": ["-6.3 to 0.0", "-6.0 to -0.1", "-5.8 to -0.5"], "optB88-vdW": ["-2.8 to 0.0", "-3.2 to 0.0", "-3.4 to 0.0"], "spread": [4.0, 3.2, 2.7]}, "at_250_C": "By r²SCAN+rVV10, on TiN(100) the precursor is taken up by reacting (LaCp₃ → C₁₅H₁₄La* + H*, by C–H scission, on the face's metal atoms), at about 10^1 s⁻¹, or at about 10^4 s⁻¹ if the product of another path (LaCp₃ → La(C₅H₅)₂* + C₅H₅*), which can fall back, is used up at once. On TiN(100) that holds only if the H that it loses doesn't return. On HfO₂ the precursor is taken up by reacting (O–H* + LaCp₃ → O–La(C₅H₅)₂* + CpH), at about 10^4 s⁻¹. Its calculated uptake is left undecided between the two by all 3 methods. It's over 1 s⁻¹ on both by r²SCAN+rVV10 and optB88-vdW."}, "run_times": {"about": "Measured hours of all the calculations that this pair draws on, most of which other records share. A card is a GPU.", "programs": ["dft", "dft", "PET-MAD-S 1.6.0", "simple-dftd3 1.7"], "r²SCAN+rVV10": {"core_hours": 1113.96}, "rev-vdW-DF2": {"core_hours": 54.01}, "optB88-vdW": {"core_hours": 101.6}, "HSE06-D3(BJ)": {"core_hours": 43.87, "card_hours": 0.01}, "ωB97M-V": {"core_hours": 134.54, "card_hours": 0.01}, "searches, and other runs": {"core_hours": 218.15, "card_hours": 0.09}}}